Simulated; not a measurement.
{"formula": "SrCrVO5", "space_group": "C2/c", "property": "orbital make-up of the electronic states", "method": {"name": "r²SCAN+U (U = 1 eV on Cr and 1 eV on V), with Löwdin's projections of the states", "program": "our DFT code", "known_error": "In our tests on eleven compounds of Cr to Ni, VASP's U, which acts on other orbitals than our DFT code's, gave the d states 1 to 9 points more of the valence edge, in one made the lowest empty state another band's, and moved the d states' centre up by up to 0.4 eV and the anion's p down by up to 0.6 in the five where those were compared, while another choice of orbitals often changes a share by 10 to 60% of itself."}, "notes": ["Our DFT code projects the states on free atoms' orbitals, made orthogonal by Löwdin's method, and our own script averages over energy, so counts and shares are approximate.", "A shell's centre is the mean energy of the middle 80% of its filled states, over all its element's atoms, and its marks are the means around their 10% and 90% points. Its count includes its share of the bonds, so a formally empty shell has one too.", "What a shell has below the lowest energy that is counted, as in the 2s bands of N, O and F, is left out, so its count can be short.", "Energies are from the valence-band top, and states are counted down to −12 eV. A shell may have gaps between its marks, so its centre is a mean and needn't be a level. Weight in a distant band can pull a mark far out, and the centre too.", "The U lowers the filled states of the shell that it acts on and raises the empty ones, so these figures depend on its size.", "The shares of the highest filled and the lowest empty state are means over any states that are degenerate with them. Those within 0.3 eV can differ, since a flatter band nearby can outweigh that state.", "The rest of the states lies in shells that aren't named, such as most elements' outer s, or in no orbital, as between the atoms. Most metals' empty p shells aren't projected on, so their neighbours' counts and shares take in part of that weight.", "The empty d shell of Sr is projected on for the shares, and not for the counts.", "The d shell of Sr is wide enough to take in part of the neighbours' states, so its weight in the filled states can be too high.", "The remaining notes are on the crystal's structure and ground state.", "In our tests on oxides, the gap in r²SCAN with a U missed measured ones by 0.5 eV on average, and was about as often too wide as too narrow.", "r²SCAN+U can choose the wrong magnetic order, or give one to a crystal that really has none."], "structure": {"cell": {"a": 6.864, "b": 9.081, "c": 7.202, "beta": 113.58}, "sites": [["Sr", "4e", 0, 0.3234, 0.25], ["Cr", "4a", 0, 0, 0], ["V", "4e", 0, 0.6861, 0.25], ["O", "4e", 0, 0.0634, 0.25], ["O", "8f", 0.0989, 0.2064, 0.61], ["O", "8f", 0.1901, 0.4283, 0.9108]], "relaxed_in": "r²SCAN+U (U = 1 eV on Cr and 1 eV on V)", "starting_structure": "a calculated one from the Alexandria database"}, "values": {"filled_shells": {"Cr 3d": {"electrons_per_atom": 4.0, "centre_eV": -2.75, "lower_mark_eV": -5.6, "upper_mark_eV": -0.2}, "V 3d": {"electrons_per_atom": 2.9, "centre_eV": -5.56, "lower_mark_eV": -6.3, "upper_mark_eV": -3.7}, "O 2p": {"electrons_per_atom": 4.9, "centre_eV": -4.23, "lower_mark_eV": -6.0, "upper_mark_eV": -1.8}}, "shares_within_0.3_eV_of_the_valence_band_top_percent": {"O 2p": 50, "Cr 3d": 43, "Sr 4d": 2, "V 3d": 2, "the rest": 3}, "shares_within_0.3_eV_of_the_conduction_band_bottom_percent": {"V 3d": 58, "Cr 3d": 25, "O 2p": 11, "Sr 4d": 1, "the rest": 5}, "shares_of_the_highest_filled_state_percent": {"O 2p": 55, "Cr 3d": 38, "Sr 4d": 2, "V 3d": 1, "the rest": 4}, "shares_of_the_lowest_empty_state_percent": {"V 3d": 58, "Cr 3d": 28, "O 2p": 7, "Sr 4d": 2, "the rest": 5}}, "ground_state": {"method": "r²SCAN+U", "program": "our DFT code", "energy_above_hull_meV_per_atom": 76, "magnetic_order": "antiferromagnetic"}, "run_times": {"this_property": ["Our DFT code, r²SCAN+U single point with density of states, 2 runs (16 atoms, 180 k-points, 1,089-point k-mesh for the density of states, spin-polarised): 2.3 to 3.6 min each on 16 vCPUs (AMD EPYC).", "Of these, the runs added for the analysis of the shells (methods run: r²SCAN+U) used 36 vCPU-minutes.", "Of these, the runs added for the analysis of the band edges (methods run: r²SCAN+U) used 58 vCPU-minutes.", "A calculation may also rest on runs that weren't added for it."]}}